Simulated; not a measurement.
{"title": "Diffusion of Y through Nb₄N₃, by Nb vacancies", "series": ["Guests in Nb₄N₃, on the Nb site", "Y in conducting nitrides, on a metal's site"], "method": "Plane-wave PAW DFT in our DFT code, in a neutral periodic cell of the ideal crystal, of fixed size, at 0 K, with no zero-point energy or spin–orbit coupling. The learned potential PET-OMat-S 1.0 proposed starting structures, and gives none of the values. r²SCAN relaxed them with quicker settings: a 2×2×2 k-mesh, a smearing of 0.2 eV, coarser grids, larger cores for a host's late metals, and plane waves that fade out around 390 eV. r²SCAN's energies are single points at those structures, on a 6×6×6 mesh (interpolated from a coarser one) with that cutoff at 510 eV and a search for lower electronic and magnetic states, and are extrapolated from a smearing of 0.1 eV to none. PBEsol, RPBE and optB86b-vdW gave single points on the coarse mesh, with spin only where r²SCAN has moments and with those structures stretched to each one's own lattice, and take r²SCAN's correction for the mesh.", "search": "The potential found 22 forms and tried 80 paths between them. r²SCAN then made 18 relaxations, screened the saddles that could matter by single points, and made 11 climbing-image elastic bands, from bent starts. No saddle's vibrations were calculated. The search allows one vacancy, within 5.5 Å of the guest, and at most one host atom on a wrong site, so it leaves out clusters of vacancies. This is diffusion through the perfect lattice, while in a real film grain boundaries are often much faster.", "definitions": "The migration barrier is the highest saddle of the lowest path found on which the guest can travel without end, over the defect's lowest form. The pair has to travel as a whole, so the vacancy must also get round the guest, or leave it and come back. A binding energy is positive where the two attract. The activation energies are the highest saddle over the lone guest on its site, with and without the cost of making the vacancy, and hold at low temperature while few guests are paired. But where a vacancy costs less than the binding energy, most guests on these sites are paired in equilibrium, so the one with equilibrium vacancies counts from the pair, and equals the migration barrier. Clusters aren't allowed for. A guest that prefers another sort of site has to pay that difference too. A removed host atom goes to a reservoir at either of two limits. Each is where the host meets that pure element (body-centred cubic Nb; N₂ gas) or, if that comes first, where the other element's vacancies cost nothing. Each method has its own limits, which are named as in r²SCAN. These are outer bounds, which ignore antisites, the host's other compounds and any that the guest would form. A relaxation volume is by how much the defect would swell the crystal at a fixed shape (which the bulk modulus also assumes), and directions are on the conventional cell's three axes.", "known_errors": "Against measurements, the main method's activation energies with equilibrium vacancies, taken at a pure element's chemical potential or midway between the two and not at these records' narrower limits, were 51% off on average (2.25 eV, and at worst 101% too high, for Mo in MoSi₂) for 10 cases in TiC, ZrC, NbC, NiAl, MoSi₂, TiSi₂, CoSi₂ and TiN, and 9 were too high. That misses our mark for the values. The other functionals erred alike. The cell's size and the search's limits explain a part. The rest, which wasn't tested, is probably that real samples are off stoichiometry, and diffuse by clusters of defects or along boundaries. So diffusion in a real film may be many decades faster. The barrier wasn't checked apart from the other terms. In tests, a final mesh 1.6 times as dense moved 9 barriers by 0.01 eV on average (0.4% of their size, and 0.03 eV at most), and 21 vacancies' formation energies by 0.03 eV on average (1.4% of their size, and 0.13 eV at most). Cells of twice the size moved 14 barriers by 0.09 eV on average (3.0% of their size, and 0.39 eV at most), and 12 vacancies' formation energies by 0.07 eV on average (2.3% of their size, and 0.29 eV at most). VASP in our DFT code's place moved 7 barriers by 0.01 eV on average (0.3% of their size, and 0.02 eV at most), and 4 vacancies' formation energies by 0.01 eV on average (0.3% of their size, and 0.02 eV at most). The search can miss a lower path or form. Of 53 routes that a test searched again, twice as hard and with other potentials, 4 ended with a saddle or a resting form over 0.1 eV lower, and 2 with one that much higher, by up to 23% of the barrier. Binding energies are less sure in proportion. The denser mesh moved 7 of them by 0.03 eV on average (9% of their size, and 0.06 eV at most), and the larger cells moved 10 by 0.04 eV (10%, and 0.14 eV at most).", "host": {"name": "Nb₄N₃", "structure": "Nb₄N₃ type, which is rock salt with ordered vacancies on a quarter of the nitrogen sites", "space_group": "I4/mmm (139)", "r²SCAN lattice constants, Å": [4.396, 4.396, 8.615], "r²SCAN bulk modulus, GPa": 299, "supercell": "112 sites, at least 12.31 Å from their images", "formation energy, eV per atom": {"r²SCAN": -1.13, "PBEsol": -1.17, "RPBE": -0.84, "optB86b-vdW": -1.16}, "r²SCAN mean Bader charges, e": {"Nb": 1.36, "N": -1.82}, "r²SCAN chemical potentials, in eV from the pure elements'": {"Nb-rich (where N vacancies cost nothing)": {"Nb": -0.1, "N": -2.51}, "N-rich (where Nb vacancies cost nothing)": {"Nb": -1.73, "N": -0.34}}}, "values": {"migration barrier, eV": {"r²SCAN": 3.91, "PBEsol": 3.93, "RPBE": 3.59, "optB86b-vdW": 3.87}, "vacancy's formation energy, eV": {"against pure Nb": {"r²SCAN": 1.73, "PBEsol": 2.21, "RPBE": 1.45, "optB86b-vdW": 2.07}, "Nb-rich (where N vacancies cost nothing)": {"r²SCAN": 1.63, "PBEsol": 2.2, "RPBE": 1.37, "optB86b-vdW": 2.05}, "N-rich (where Nb vacancies cost nothing)": {"r²SCAN": 0.0, "PBEsol": 0.16, "RPBE": 0.0, "optB86b-vdW": 0.04}}, "activation energy with equilibrium vacancies, eV": {"Nb-rich (where N vacancies cost nothing)": {"r²SCAN": 5.46, "PBEsol": 6.06, "RPBE": 4.89, "optB86b-vdW": 5.86}, "N-rich (where Nb vacancies cost nothing)": {"r²SCAN": 3.91, "PBEsol": 4.02, "RPBE": 3.59, "optB86b-vdW": 3.87}}, "binding energy of the lowest pair, eV": {"r²SCAN": 0.08, "PBEsol": 0.07, "RPBE": 0.07, "optB86b-vdW": 0.06}, "activation energy at a fixed concentration of vacancies, eV": {"r²SCAN": 3.83, "PBEsol": 3.86, "RPBE": 3.52, "optB86b-vdW": 3.81}, "the path's highest hop that moves the guest": {"in which": "the guest moves 2.91 Å", "its top over the lowest pair, eV": {"r²SCAN": 3.91, "PBEsol": 3.93, "RPBE": 3.59, "optB86b-vdW": 3.87}}, "directions": "That barrier is for travel within the (0 0 1) plane or any equivalent. A vacancy that goes further than 5.5 Å from the guest wasn't tried, and might open more directions at that barrier.", "migration barrier in all three dimensions (an upper bound), eV": {"r²SCAN": 4.62, "PBEsol": 4.74, "RPBE": 4.3, "optB86b-vdW": 4.59}, "agreement": "r²SCAN, PBEsol, RPBE and optB86b-vdW put the migration barrier from 3.59 to 3.93 eV, a spread of 9% of r²SCAN's value."}, "rates": {"about": "Each is log₁₀ of a rate in s⁻¹, as ν exp(−E/kT) with that functional's energy. ν is 4.9 THz, the frequency in a sine-shaped well of the limiting hop's r²SCAN height, length and mass. That leaves out the entropy and the number of equivalent hops, which can add two or more decades, and an error of 0.1 eV is 0.75 decades at 400 °C.", "one pair's passages over the highest saddle": {"100 °C": {"r²SCAN": -40.1, "PBEsol": -40.4, "RPBE": -35.9, "optB86b-vdW": -39.6}, "400 °C": {"r²SCAN": -16.5, "PBEsol": -16.7, "RPBE": -14.2, "optB86b-vdW": -16.3}, "800 °C": {"r²SCAN": -5.7, "PBEsol": -5.8, "RPBE": -4.2, "optB86b-vdW": -5.5}}}, "the lowest form, in r²SCAN": {"form": "The guest is on a site of Nb, 0.02 Å from its centre. Empty site: Nb (4.1 Å from the guest).", "guest's nearest atoms' distances, Å": {"N": [2.28, 2.28, 2.28, 2.28, 2.29]}, "guest's Bader charge, e": 1.71, "guest's Bader volume, Å³": 11.9, "guest's moment, μB": 0.0, "relaxation volume, Å³": 3.3, "atoms around the guest (x y z from it, Å)": "N 0.00 2.28 0.08; N -2.28 0.00 0.08; N 2.28 0.00 0.08; N 0.00 -2.28 0.08; N 0.00 0.00 2.29; Nb 2.31 0.00 -2.12; Nb 0.00 -2.31 -2.12; Nb 0.00 2.31 -2.12; Nb -2.31 0.00 -2.12; Nb -2.22 -2.21 0.18; Nb 2.21 -2.22 0.18; Nb -2.22 2.22 0.18; Nb 2.22 2.22 0.18; Nb 2.22 0.00 2.26; Nb 0.00 -2.22 2.26; Nb 0.00 2.22 2.26; Nb -2.22 0.00 2.26"}, "the highest saddle, in r²SCAN": {"on a hop in which": "the guest moves 2.91 Å", "guest's nearest atoms' distances, Å": {"N": [2.07, 2.07, 2.55, 2.56]}, "guest's Bader charge, e": 1.73, "guest's Bader volume, Å³": 14.0, "guest's moment, μB": 0.0, "relaxation volume, Å³": 9.4, "atoms around the guest (x y z from it, Å)": "N 1.47 -1.47 -0.01; N -1.47 1.47 -0.01; N 1.02 1.02 2.10; N -1.02 -1.02 -2.11; Nb -1.18 1.27 2.26; Nb 1.27 -1.18 2.26; Nb 1.18 -1.26 -2.27; Nb -1.26 1.18 -2.27; N -3.27 -1.08 0.00; N -1.08 -3.27 0.00; N 1.08 3.27 -0.01; N 3.28 1.08 -0.01"}, "path": {"about": "Energies here are r²SCAN's with the quicker settings, over form A, which is the lowest with the final ones. These hops can be repeated without end, and each round advances the guest by 2.2 Å along [1 0 0] on average.", "forms": {"A": {"energy, eV": 0.0, "form": "The guest is on a site of Nb, 0.02 Å from its centre. Empty site: Nb (4.1 Å from the guest)."}, "B": {"energy, eV": 0.05, "form": "The guest is on a site of Nb, 0.01 Å from its centre. Empty site: Nb (5.3 Å from the guest)."}, "C": {"energy, eV": 0.83, "form": "The guest is on a site of Nb, 0.06 Å from its centre. Empty site: Nb (3.1 Å from the guest)."}, "D": {"energy, eV": 0.58, "form": "The guest is on a site of Nb, 0.02 Å from its centre. Empty site: Nb (5.4 Å from the guest)."}, "E": {"energy, eV": 0.09, "form": "The guest is on a site of Nb, 0.1 Å from its centre. Empty site: Nb (3.0 Å from the guest)."}}, "hops": [{"from": "B", "to": "C", "in which": "an atom of Nb moves 2.99 Å", "top, eV": 3.38}, {"from": "C", "to": "B", "in which": "an atom of Nb moves 2.99 Å", "top, eV": 3.38}, {"from": "B", "to": "D", "in which": "an atom of Nb moves 3.01 Å", "top, eV": 3.24}, {"from": "D", "to": "E", "in which": "an atom of Nb moves 2.99 Å", "top, eV": 3.26}, {"from": "E", "to": "E", "in which": "the guest moves 2.91 Å", "top, eV": 3.86}, {"from": "E", "to": "D", "in which": "an atom of Nb moves 2.99 Å", "top, eV": 3.26}, {"from": "D", "to": "B", "in which": "an atom of Nb moves 3.01 Å", "top, eV": 3.24}]}, "run_times": ["r²SCAN relaxation of the perfect supercell, in our DFT code (112 atoms): 61 s on 16 vCPUs (AMD EPYC).", "r²SCAN single points at the full cutoff, on the fine mesh with a search for lower electronic states, and on the coarse mesh, in our DFT code, 2 runs (111 to 112 atoms): 877 to 1,091 s each on 16 vCPUs (AMD EPYC).", "single points in PBEsol, RPBE, optB86b-vdW, in our DFT code, 2 runs (111 to 112 atoms): 123 to 143 s each on 8 vCPUs (AMD EPYC).", "relaxations of a reference crystal or molecule in each functional, in our DFT code, 8 runs (1 to 7 atoms): 7 to 106 s each on 8 vCPUs (AMD EPYC).", "a search for forms and paths with the learned potential PET-OMat-S 1.0, which only proposes structures (111 atoms): 400 s on 8 vCPUs (Intel Xeon).", "a stretch of the search for the lowest path, which is many r²SCAN relaxations and elastic bands, in our DFT code (111 atoms): 251 s on one H100.", "r²SCAN single points at the full cutoff, on the fine mesh with a search for lower electronic states, and on the coarse mesh, in our DFT code, 5 runs (111 to 112 atoms): 39 to 56 s each on one H100.", "single points in PBEsol, RPBE, optB86b-vdW, in our DFT code, 2 runs (111 to 112 atoms): 15 to 52 s each on one H100.", "a search for single sites' forms with the learned potential PET-OMat-S 1.0, which only proposes structures, 2 runs (111 to 112 atoms): 95 to 933 s each on 4 vCPUs (AMD EPYC).", "r²SCAN relaxations of one site, in our DFT code, 2 runs (111 to 112 atoms): 207 to 590 s each on 8 vCPUs (AMD EPYC, AMD EPYC 9755)."]}